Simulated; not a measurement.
{"formula": "CaMnF6", "space_group": "R-3", "property": "band gap", "method": {"name": "HSE06, without phonons or spin–orbit coupling", "program": "dft", "known_error": "In our tests on 44 magnetic insulators of 3d metals, HSE06 missed the measured gap, mostly an edge of absorption, by 0.7 eV on average, and was usually too wide."}, "notes": ["Excitations within a partly filled d shell can absorb light far below this gap.", "Coordinates of k are in the reciprocal axes of the conventional cell.", "The remaining notes are on the crystal's structure and ground state.", "r²SCAN+U can choose the wrong magnetic order, or give one to a crystal that really has none."], "caution": "The crystal's structure or ground state is in some doubt; see the notes after the results.", "values": {"band_gap_eV": 5.55, "gap_type": "direct", "valence_top_at": "zone-boundary point k = (0, 0.5, 1)", "conduction_bottom_at": "zone-boundary point k = (0, 0.5, 1)", "least_direct_gap_eV": 5.55, "sizes_of_the_largest_moments_within_atomic_spheres_μB": {"Mn": 2.53}}, "structure": {"cell": {"a": 5.196, "c": 14.225}, "sites": [["Ca", "3a", 0, 0, 0], ["Mn", "3b", 0, 0, 0.5], ["F", "18f", 0.01, 0.2883, 0.5738]], "relaxed_in": "r²SCAN+U (U = 1.7 eV on Mn)", "starting_structure": "a calculated one from the Materials Project"}, "ground_state": {"method": "r²SCAN+U", "program": "dft", "energy_above_hull_meV_per_atom": 0, "band_gap_eV": 3.89, "magnetic_order": "ferromagnetic", "kind_of_order_is_decided_in_this_method": false}, "notes_on_the_results": {"notes": ["Both edges belong to the majority spin.", "The remaining notes are on the crystal's structure and ground state.", "The magnetic order is undecided, since the lowest states are too close to rank with confidence.", "The gap depends on the order: in r²SCAN+U and on the same k-points, another state, with opposed spins and no net moment, has a gap that is 0.06 eV wider."]}, "run_times": {"this_property": ["HSE06 single point with band energies (8 atoms, 4×4×4 k-mesh, bands at 1 k-point, spin-polarised): 13 s on 16 vCPUs (AMD EPYC)."]}}